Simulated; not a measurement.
{"formula": "MnCuSb2", "space_group": "P-3m1", "property": "Bader charges", "method": {"name": "r²SCAN, with Bader's analysis of the density", "program": "our DFT code", "known_error": "In our tests on over 100 crystals, our DFT code's and VASP's mean charges of an element differed by 0.01 e in the median, and by about 0.3 e at most, in perchlorates, where our DFT code's match a calculation with all the electrons."}, "notes": ["A Bader charge is not an oxidation state: in a salt it's usually smaller, and in an alloy it also counts how the atoms share the space.", "Our own script averages the atoms' charges, and gives any maximum of the density on a bond between two like atoms of a non-metal or metalloid to those atoms.", "Electrons between the atoms, as in an electride, count as an atom's unless the density has a maximum there.", "The values leave out spin–orbit coupling.", "The remaining notes are on the crystal's structure and ground state.", "r²SCAN can give a metal moments that are too large, or that the real one lacks, and can choose the wrong order."], "values": {"mean_charges_e": {"Mn": 0.59, "Cu": -0.01, "Sb": -0.29}, "mean_basin_volumes_Å3": {"Mn": 13.0, "Cu": 14.1, "Sb": 26.9}}, "structure": {"cell": {"a": 4.136, "c": 5.46}, "sites": [["Mn", "1a", 0, 0, 0], ["Cu", "1b", 0, 0, 0.5], ["Sb", "2d", "1/3", "2/3", 0.248]], "relaxed_in": "r²SCAN", "starting_structure": "a calculated one, made by putting other elements into a structure from the Materials Project or the Crystallography Open Database and relaxing it with the learned potential PET-OMat"}, "ground_state": {"method": "r²SCAN", "program": "our DFT code", "energy_above_hull_meV_per_atom": 45, "magnetic_order": "antiferromagnetic"}, "run_times": {"this_property": ["Our DFT code, r²SCAN single point with Bader charges (8 atoms, 576 k-points, spin-polarised): 13 s on 16 vCPUs (AMD EPYC)."]}}